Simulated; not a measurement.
{"formula": "CrAsTe", "space_group": "P2_13", "property": "Bader charges", "method": {"name": "r²SCAN, with Bader's analysis of the density", "program": "our DFT code", "known_error": "In our tests on over 100 crystals, our DFT code's and VASP's mean charges of an element differed by 0.01 e in the median, and by about 0.3 e at most, in perchlorates, where our DFT code's match a calculation with all the electrons."}, "notes": ["A Bader charge is not an oxidation state: in a salt it's usually smaller, and in an alloy it also counts how the atoms share the space.", "Our own script averages the atoms' charges, and gives any maximum of the density on a bond between two like atoms of a non-metal or metalloid to those atoms.", "The values leave out spin–orbit coupling.", "The remaining notes are on the crystal's structure and ground state.", "r²SCAN can choose the wrong magnetic order, or give one to a crystal that really has none."], "caution": "The crystal's structure or ground state is in some doubt; see the notes after the results.", "values": {"mean_charges_e": {"Cr": 1.01, "As": -0.62, "Te": -0.39}, "mean_basin_volumes_Å3": {"Cr": 12.2, "As": 24.0, "Te": 29.1}}, "structure": {"cell": {"a": 6.39}, "sites": [["Cr", "4a", 0.2655, 0.2655, 0.2655], ["As", "4a", 0.8689, 0.8689, 0.8689], ["Te", "4a", 0.6325, 0.6325, 0.6325]], "relaxed_in": "r²SCAN", "starting_structure": "a calculated one from the Alexandria database"}, "ground_state": {"method": "r²SCAN", "program": "our DFT code", "energy_above_hull_meV_per_atom": 5, "magnetic_order": "ferromagnetic"}, "notes_on_the_results": {"notes": ["The remaining notes are on the crystal's structure and ground state.", "Without a U, the gap in r²SCAN of a compound with moments on an open d shell can be several times too narrow."]}, "run_times": {"this_property": ["Our DFT code, r²SCAN single point with Bader charges (12 atoms, 128 k-points, spin-polarised): 66 s on 4 vCPUs (AMD EPYC)."]}}